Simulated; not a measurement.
{"formula": "VI2", "space_group": "P-3m1", "property": "lattice thermal conductivity", "of": {"temperature_K": 300}, "method": {"name": "the phonons' Boltzmann equation with three-phonon, four-phonon and isotope scattering but none by spins, and wave-like tunnelling between branches, on forces from r²SCAN+U+rVV10", "program": "The DFT code, phono3py 4.13 and FourPhonon 1.3, with our own scripts for the force constants", "known_error": "In our test of r²SCAN+rVV10 near 300 K on 14 crystals of layers or chains, and none of molecules, it was typically a factor of 1.4 from the measured value, and mostly too high. None of those was a metal or a magnet, or held hydrogen."}, "notes": ["The conductivity is a mean over directions, for the perfect lattice as it is at 0 K, whether or not that survives to this temperature.", "The force constants were fitted to the forces in 48 randomly displaced supercells, with Born charges found by perturbation theory with PBEsol+U, on the crystal as relaxed in that, with a U of 2.4 eV on V.", "Across weak bonds the value is the least sure: in three layered crystals, other random supercells moved it by 11 to 24%, and the ratio of the best direction to the worst by up to 37%.", "The strongest bonds set the cubic forces' share, which says little of a loosely held atom.", "The carriers' medians are weighted by the heat that each mode carries, and that of the free path needn't be the product of the other two. These medians follow whichever modes still carry the heat, so more scattering can raise them.", "The carriers' speed along a direction is only its part that way, and the figures that name no direction are of the mean.", "Branches are counted from the lowest at each wavevector.", "The phonons' mesh has 5,733 wavevectors, and a listed mode's share of the heat is that of all its equivalent wavevectors together. The modes nearest Γ also stand for the longer waves that the mesh misses, so their shares, and those of the lowest frequencies, depend on the mesh.", "The grains' walls are taken to scatter every phonon. The values by axis within one grain include tunnelling.", "The heat capacity and the diffusivity too are the vibrations' alone.", "Wavevectors q are in the reciprocal axes of the conventional cell.", "The values leave out spin–orbit coupling.", "The remaining notes are on the crystal's structure and ground state.", "In our tests on five chlorides and bromides, the gap in r²SCAN with a U was up to 1.5 eV too narrow.", "r²SCAN+U+rVV10 can choose the wrong magnetic order, or give one to a crystal that really has none."], "caution": "Some of these results are doubtful; see the notes after them.", "values": {"conductivity_W_per_m_K": 7.9, "conductivity_by_axis_W_per_m_K": {"a": 11, "b": 11, "c": 0.97}, "isotopically_pure_conductivity_W_per_m_K": 7.9, "conductivity_in_100_nm_grains_W_per_m_K": 5.3, "conductivity_by_axis_within_one_100_nm_grain_W_per_m_K": {"a": 7.6, "b": 7.6, "c": 0.64}, "frequency_below_which_heat_is_carried_in_100_nm_grains_cm-1": {"50%": 55, "90%": 81}, "percent_of_heat_by_the_lowest_three_branches_in_100_nm_grains": 94, "lattice_thermal_diffusivity_mm2_per_s": 6.5, "isochoric_heat_capacity_MJ_per_m3_K": 1.23, "heat_carriers": {"median_free_path_nm": 49, "median_speed_km_per_s": 1.8, "median_lifetime_ps": 22, "percent_of_heat_capacity_that_carries_half_the_heat": 6.6}, "heat_carriers_along_the_best_direction": {"median_speed_km_per_s": 1.5, "median_lifetime_ps": 22, "percent_of_heat_capacity_that_carries_half_the_heat": 4.2}, "heat_carriers_along_the_worst_direction": {"median_speed_km_per_s": 0.71, "median_lifetime_ps": 24, "percent_of_heat_capacity_that_carries_half_the_heat": 0.9}, "frequency_below_which_heat_is_carried_cm-1": {"50%": 52, "90%": 77}, "percent_of_heat_by_frequency_cm-1": {"0 to 10": 3, "10 to 20": 7, "20 to 30": 7, "30 to 40": 12, "40 to 50": 16, "50 to 60": 19, "60 to 70": 17, "70 to 80": 10, "80 to 90": 4, "over 90": 4}, "percent_of_heat_by_branch": {"1": 28, "2": 37, "3": 31, "4": 1, "5": 1, "6": 0, "7 to 9": 1}, "modes_that_carry_the_most_heat": [{"branch": 3, "at": "q = (1/21, 0, 1/13)", "equivalent_wavevectors": 6, "frequency_cm-1": 15, "speed_km_per_s": 3.2, "lifetime_ps": 130, "percent_of_heat": 1.4}, {"branch": 3, "at": "q = (1/21, 0, 0)", "equivalent_wavevectors": 6, "frequency_cm-1": 15, "speed_km_per_s": 3.4, "lifetime_ps": 92, "percent_of_heat": 1.4}, {"branch": 2, "at": "q = (0, 1/21, 1/13)", "equivalent_wavevectors": 6, "frequency_cm-1": 9, "speed_km_per_s": 2.1, "lifetime_ps": 160, "percent_of_heat": 0.7}, {"branch": 2, "at": "q = (1/21, 0, 0)", "equivalent_wavevectors": 6, "frequency_cm-1": 10, "speed_km_per_s": 2.1, "lifetime_ps": 100, "percent_of_heat": 0.6}, {"branch": 3, "at": "q = (1/21, 1/21, 1/13)", "equivalent_wavevectors": 12, "frequency_cm-1": 26, "speed_km_per_s": 3.2, "lifetime_ps": 27, "percent_of_heat": 0.5}, {"branch": 3, "at": "q = (0, 0, 1/13)", "equivalent_wavevectors": 2, "frequency_cm-1": 8, "speed_km_per_s": 2.1, "lifetime_ps": 280, "percent_of_heat": 0.5}, {"branch": 3, "at": "q = (0, 1/21, 1/13)", "equivalent_wavevectors": 6, "frequency_cm-1": 17, "speed_km_per_s": 3.2, "lifetime_ps": 42, "percent_of_heat": 0.5}, {"branch": 3, "at": "q = (2/21, 1/21, 0)", "equivalent_wavevectors": 12, "frequency_cm-1": 39, "speed_km_per_s": 3.1, "lifetime_ps": 27, "percent_of_heat": 0.4}], "heat_capacity_weighted_anharmonic_linewidth_percent_of_frequency": 0.9, "cubic_forces_at_classical_thermal_displacements_percent_of_harmonic": 20, "four_phonon_percent_of_heat_carrying_phonons_scattering": 10, "tunnelling_percent_of_conductivity": 0}, "structure": {"cell": {"a": 4.085, "c": 6.762}, "sites": [["V", "1a", 0, 0, 0], ["I", "2d", "1/3", "2/3", 0.2397]], "relaxed_in": "r²SCAN+U+rVV10 (U = 1 eV on V)", "starting_structure": "a calculated one from the Materials Project"}, "ground_state": {"method": "r²SCAN+U+rVV10", "program": "dft", "energy_above_hull_meV_per_atom": 0, "magnetic_order": "antiferromagnetic", "kind_of_order_is_decided_in_this_method": false}, "notes_on_the_results": {"notes": ["The forces are those of the antiferromagnetic state that was calculated, at 0 K. Its spins then have less symmetry than the crystal, so the fit averages the force constants over their domains, and misses the harmonic forces by 3.7%. Heat that the spins carry is left out, and so is their scattering of phonons. That scattering would lower the lattice's part, above all where the spins are disordered. In our test at 300 K, MnF₂, MnO and MnTe, and NiO and Fe₂O₃ with a U, came out at 0.7 to 1.4 times their measured conductivities, but Cr₂O₃ at 3.4 times.", "The conductivity would be 18% higher without four-phonon scattering, and 20% lower in the relaxation-time approximation.", "Our own correction for the longest sound waves, which phono3py's mesh samples poorly, gives 3% of the conductivity.", "By the fitted force constants, the lowest optical mode at Γ is 89 cm⁻¹, moving the atoms mostly perpendicular to c, with 100% of its kinetic energy on I; and the lowest mode of the waves that double the cell, at A, is 20 cm⁻¹, moving the atoms mostly perpendicular to c, with 83% of its kinetic energy on I and 17% on V. Under 40 cm⁻¹ the fit can be off by tens of cm⁻¹, and can hide a weak instability. A mode can be low because its atoms are heavy, so these shares needn't show which atom is held most loosely.", "A separate calculation of its harmonic spectrum, by frozen waves, found no imaginary mode at its own wavevectors.", "The remaining notes are on the crystal's structure and ground state.", "In its magnetic order, a distortion strains the crystal by up to 0.5% and shifts atoms by up to 0.02 Å, which is averaged out in the structure that is given."]}, "run_times": {"this_property": ["Drawing of randomly displaced supercells: 1 s on 4 vCPUs (AMD EPYC).", "r²SCAN+U+rVV10 single point, 52 runs (spin-polarised): from 15 s (60 atoms, 1 k-point) to 75 s (60 atoms, 2×2×2 k-mesh) on 16 vCPUs (AMD EPYC), summing to 25 min.", "PBEsol+U single point (12 atoms, 24 k-points, spin-polarised): 9 s on 4 vCPUs (AMD EPYC).", "PBEsol+U relaxation, 2 runs (12 atoms, spin-polarised): 15 s (24 k-points, 7 steps) and 15 s (108 k-points, 2 steps) on 16 vCPUs (AMD EPYC).", "PBEsol+U single point with band energies, 2 runs (12 atoms, 108 k-points, spin-polarised): 11 s (bands at 25 k-points) and 27 s (bands at 78 k-points) on 16 vCPUs (AMD EPYC).", "PBEsol+U DFPT permittivity and Born charges with their ground state (12 atoms, 40 k-points, further k-points of its own for the field's response, spin-polarised): 44 s on 16 vCPUs (AMD EPYC).", "phono3py and FourPhonon, phonon Boltzmann transport with three-phonon scattering and randomly sampled four-phonon processes, after a fit of force constants to given forces (3 atoms, 5,733 three-phonon q-points): 7.0 min on 16 vCPUs (AMD EPYC).", "Together these used 9.1 vCPU-hours."]}}